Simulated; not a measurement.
{"formula": "PaSnBr6", "space_group": "C2/m", "property": "relaxed structure and formation energy", "method": {"name": "r²SCAN+rVV10", "program": "dft", "known_error": "On compounds of Pa to Cm in our tests, with or without rVV10, it missed over 50 measured formation enthalpies by 0.07 to 0.08 eV per atom and 147 volumes by 2.2% on average. Its competing phases and elements may have used any of our builds. Put on one zero, their energies agreed within 0.13 meV per atom in nine of ten, but about one magnetic run in fifty ended in another state."}, "notes": ["The values with spin–orbit coupling rest on a further run, with no atom moved and the spins started along c. All the others leave it out. With Pa to Cm we haven't tested the coupling's effect on the formation energy against measurement, and it can differ much between functionals and between programs.", "The hull is built from a list of measured and predicted phases of these elements, in the same method. Most of those were relaxed by a learned potential and then loosely by DFT, which in a few left the potential's cell as it was.", "In our tests the cohesive energies of Th to Cm missed by up to 1 eV per atom.", "A label such as Br1 counts that element's sites, in the structure's order.", "Our list of phases has no other structure of this formula, so none was compared.", "Few compounds of Pa have been made, so a missing competing phase is likelier than usual.", "A partly filled 5f shell has several states in r²SCAN, and a calculation can end in one that is up to 0.1 eV per atom above the lowest, with another gap and another ranking of the magnetic orders.", "The moments on protactinium are the spins alone, without the orbital moment, which opposes the spin and is usually as large or larger. The real moments on protactinium, and their order, may be quite different, or they may vanish.", "Protactinium has no stable isotope, so this crystal is radioactive.", "Its gap is called direct or indirect in the zone of the magnetic cell, which is twice as large as the crystal's primitive cell and folds its bands. r²SCAN puts the filled 5f levels of protactinium too high and the empty ones too low, so the real gap may be much wider than r²SCAN's, as it was by 1.5 to 2 eV in our tests of three dioxides.", "With spin–orbit coupling a gap in r²SCAN+rVV10 is usually too narrow, so it needn't be nearer the real one than the gap without.", "r²SCAN+rVV10 can choose the wrong magnetic order, or give one to a crystal that really has none."], "caution": "Some of these results are doubtful; see the notes after them.", "values": {"formation_energy_eV_per_atom": -1.337, "energy_above_hull_meV_per_atom": 30, "cohesive_energy_eV_per_atom": 3.74, "band_gap_eV": 1.1, "gap_is_direct": true, "least_direct_gap_eV": 1.1, "density_g_per_cm3": 4.84, "volume_Å3_per_atom": 35.55, "magnetic_order": "antiferromagnetic", "kind_of_order_is_decided_in_this_method": false, "net_moment_μB_per_formula_unit": 0.0, "formation_energy_with_spin_orbit_eV_per_atom": -1.33, "band_gap_with_spin_orbit_eV": 0.95, "dimensions_of_bonding": 2, "is_polar": false, "nearest_neighbours_Å": {"Pa–Br": 2.79, "Sn–Br": 2.95}, "neighbours": {"Pa": "6 Br (2 at 2.79 and 4 at 2.81 Å) [PaBr₆ octahedron]", "Sn": "6 Br (2 at 2.95 and 4 at 2.96 Å) [SnBr₆ octahedron, angles 82 to 98°]", "Br1": "1 Pa at 2.79 Å and 1 Sn at 2.95 Å", "Br2": "1 Pa at 2.81 Å and 1 Sn at 2.96 Å"}, "lowest_mixture_of_other_formulas": [{"formula": "PaBr4", "space_group": "I4_1/a", "share_of_atoms": 0.625, "formation_energy_eV_per_atom": -1.688, "structure_is_by_analogy": true}, {"formula": "SnBr2", "space_group": "Pnma", "share_of_atoms": 0.375, "formation_energy_eV_per_atom": -0.832, "structure_is_from": "the Materials Project"}], "energy_above_that_mixture_meV_per_atom": 30}, "structure": {"cell": {"a": 7.171, "b": 11.615, "c": 7.13, "beta": 106.69}, "sites": [["Pa", "2a", 0, 0, 0], ["Sn", "2d", 0, 0.5, 0.5], ["Br", "4i", 0.2537, 0, 0.7684], ["Br", "8j", 0.2319, 0.1668, 0.2456]], "relaxed_in": "r²SCAN+rVV10", "before_relaxation": {"source": "a calculated one from the Alexandria database", "space_group": "C2/m", "cell": {"a": 7.263, "b": 12.979, "c": 7.251, "beta": 106.59}, "sites": [["Pa", "2a", 0, 0, 0], ["Sn", "2d", 0, 0.5, 0.5], ["Br", "4i", 0.2428, 0, 0.7623], ["Br", "8j", 0.2355, 0.1492, 0.2389]]}}, "notes_on_the_results": {"notes": ["DFT reaches this structure both by itself and after a learned potential has taken the relaxation's first steps. No distortion of lower symmetry was looked for, except any that an order of spins or orbitals brings, so the crystal may be unstable against one.", "The lowest orders that were compared lie within 1 meV per magnetic atom of each other, so in this method the crystal would order only below about 10 K, if at all, unless other pairs of spins couple more strongly.", "Through its 6 Br, Pa shares edges with 2 Sn, and corners with 2 Sn. Through its 6 Br, Sn shares edges with 2 Pa, and corners with 2 Pa.", "The strongest bonds, judged by their lengths, form layers, and the shortest contact between those is Br–Br at 3.87 Å.", "The formation energy is relative to tetragonal Pa, grey Sn and solid Br₂.", "The PaBr₄ in the mixture lies 4 meV per atom below a measured form, which is in space group I4_1/amd (COD 1527192).", "The magnetic order is undecided, since the lowest states are too close to rank with confidence.", "The gap depends on the order: in r²SCAN+rVV10 and on the same k-points, another state, with a net moment of 1.0 μB per formula unit, has a gap that is 0.13 eV narrower."]}, "run_times": {"relaxation_and_ground_state": ["The learned potential PET-MAD, first guess at the structure, which DFT may not use (8 atoms): 11 s on 4 vCPUs (AMD EPYC).", "r²SCAN+rVV10 single point, 4 runs (8 atoms): from 7 s (64 k-points, light settings) to 10 s (64 k-points, spin-polarised, light settings) on 4 vCPUs (AMD EPYC), summing to 35 s.", "r²SCAN+rVV10 single point, 13 runs (spin-polarised): from 5 s (16 atoms, 32 k-points, light settings) to 18 s (8 atoms, 128 k-points, light settings) on 16 vCPUs, summing to 2.0 min.", "r²SCAN+rVV10 relaxation, 6 runs (spin-polarised): from 8 s (8 atoms, 30 k-points, 2 steps) to 27 s (8 atoms, 4×4×4 k-mesh, 6 steps) on 16 vCPUs, summing to 1.7 min.", "r²SCAN+rVV10 single point with band energies, 3 runs (16 atoms, spin-polarised): from 5 s (12 k-points, bands at 11 k-points) to 37 s (96 k-points, bands at 55 k-points) on 16 vCPUs, summing to 61 s.", "r²SCAN+rVV10+SOC single point with band energies, 2 runs (16 atoms, 12 k-points): 30 s (bands at 11 k-points) and 50 s (with a search for the band edges over many further k-points) on 16 vCPUs.", "Together these used 1.7 vCPU-hours."]}}